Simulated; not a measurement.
{"material": "amorphous MgSnO₃ on Ge", "family": "amorphous insulators on silicon, germanium and other cubic channels", "design": {"channel": "Ge", "host": "Sn", "guest": "Mg", "share": 0.5, "nitrogen": 0}, "what": "one periodic stack of amorphous MgSnO₃ and Ge(001), with two interfaces", "formula": "Mg29Sn29Ge88O103", "method": "A stack is periodic, with two abrupt interfaces on Ge(001), and has no native oxide, interlayer, hydrogen or fixed charge. The insulator has just enough extra anions to take the electrons of the faces' cut bonds. The insulator was melted and quenched between the faces by the learned potential PET-MAD, with every mass set to 25 u, under restraints that keep the channel whole, its back bonds free of anions, the anions apart and the film unpolarised. Then r²SCAN relaxed it for up to about eight steps at one k-point, with the channel's inner planes held, and lined up the two sides by the potentials at their atoms. The insulator's edges are medians over 6 cells of the glass alone, which PET-MAD quenched and r²SCAN relaxed. They are from PBE0 with 1/ε∞ of exact exchange, in one snapshot of PET-MAD's zero-point and 300 K vibrations. The channel's edges are HSE06's at r²SCAN's lattice, with the valence edge raised as spin–orbit coupling raises r²SCAN's. The code is our DFT code, but for the channel's lattice and spin–orbit shift and the glass's ε∞, which are VASP's.", "check_against_measurements": {"summary": "This method failed its check, against internal photoemission from one group on 12 channels and photoemission from seven groups on silicon. Between channels, a change in the insulator's conduction edge over the channel's valence edge was 0.68 eV off (root mean square), where 0.5 was allowed and predicting no change gives 0.70. A change of insulator was 0.69 eV off for electrons, against 0.64, and 0.87 for holes, against 0.92. Without silica, both were about twice as far off as predicting no change. Against internal photoemission, the conduction edges of insulators other than silica lay 0.5 eV too low on silicon, on average, and 0.5 eV too high on germanium. Barriers for holes were 0.7 eV too high on average, and Al₂O₃'s and HfO₂'s on silicon 0.9 to 2.3 eV too high. Nine of the alloy channels weren't compared, SiGe among them. The channel's gap, which the barrier for electrons subtracts, is unchecked, as are the density, the permittivity and the bonds.", "properties": {}}, "caveats": ["The potential feels no long-range field, and it sets where the ions near the interface end up, and so the interface's dipole. Melting eight pairs again in r²SCAN moved their mean barriers by up to 0.7 eV, and the standard errors leave that out.", "A stack has a gap if r²SCAN gives it over 0.3 eV at its one k-point. The others are averaged in, and the mean is unsound if they are the majority.", "By our own rule, a cell is partly crystallised if its cations' strongest Bragg peak is over half a perfect crystal's. Glassy ones have 0.15 to 0.4 of it, and some lie between.", "The hybrid's gaps of these glasses can miss those of real films by about 2 eV either way. Silica's is 9.9 eV against a measured 8.9 (Afanas'ev and Stesmans, 2000)."], "this_stack": {"electron_barrier_ev": null, "hole_barrier_ev": null, "r2scan_gap_at_one_k_point_ev": 0.03}, "mean_of_all_stacks": {"electron_barrier_ev": null, "hole_barrier_ev": null, "percent_with_a_gap": 30.0}, "partly_crystallised": false, "strongest_bragg_peak_of_the_cations": 0.204, "mean_atom_of_the_channel_faces": {"bonds_to_insulator_anions": 2.25, "bonds_to_insulator_cations": 0.188, "bonds_along_the_face": 0.0, "share_with_under_four_bonds": 0.0}, "largest_force_left_ev_angstrom": 0.108, "quench_ps": 14.7, "structure_from_learned_potential": {"lattice_angstrom": [[11.361, 0.0, 0.0], [0.0, 11.361, 0.0], [0.0, 0.0, 32.564]], "sites_fractional": [["Ge", 0.0295, 0.0243, 0.4375], ["Ge", 0.2431, 0.2377, 0.4332], ["Ge", 0.9872, 0.488, 0.4381], ["Ge", 0.2667, 0.7622, 0.4264], ["Ge", 0.4647, 0.9731, 0.4348], ["Ge", 0.7638, 0.2653, 0.4384], ["Ge", 0.5325, 0.534, 0.439], ["Ge", 0.7502, 0.7705, 0.4445], ["Ge", 0.1262, 0.3789, 0.3935], ["Ge", 0.3707, 0.1194, 0.3895], ["Ge", 0.1274, 0.8827, 0.3898], ["Ge", 0.3887, 0.6256, 0.3901], ["Ge", 0.6286, 0.3811, 0.3946], ["Ge", 0.8765, 0.1255, 0.3953], ["Ge", 0.6239, 0.8776, 0.3943], ["Ge", 0.8756, 0.6384, 0.3963], ["Ge", 0.0009, 0.2514, 0.3502], ["Ge", 0.2498, 0.0016, 0.3459], ["Ge", 0.0007, 0.7517, 0.3498], ["Ge", 0.2535, 0.5008, 0.3501], ["Ge", 0.5022, 0.2523, 0.3511], ["Ge", 0.7503, 0.0017, 0.3511], ["Ge", 0.508, 0.7536, 0.348], ["Ge", 0.7543, 0.5059, 0.3507], ["Ge", 0.125, 0.125, 0.3053], ["Ge", 0.375, 0.375, 0.3053], ["Ge", 0.125, 0.625, 0.3053], ["Ge", 0.375, 0.875, 0.3053], ["Ge", 0.625, 0.125, 0.3053], ["Ge", 0.875, 0.375, 0.3053], ["Ge", 0.625, 0.625, 0.3053], ["Ge", 0.875, 0.875, 0.3053], ["Ge", 0.0, 0.0, 0.2617], ["Ge", 0.25, 0.25, 0.2617], ["Ge", 0.0, 0.5, 0.2617], ["Ge", 0.25, 0.75, 0.2617], ["Ge", 0.5, 0.0, 0.2617], ["Ge", 0.75, 0.25, 0.2617], ["Ge", 0.5, 0.5, 0.2617], ["Ge", 0.75, 0.75, 0.2617], ["Ge", 0.125, 0.375, 0.218], ["Ge", 0.375, 0.125, 0.218], ["Ge", 0.125, 0.875, 0.218], ["Ge", 0.375, 0.625, 0.218], ["Ge", 0.625, 0.375, 0.218], ["Ge", 0.875, 0.125, 0.218], ["Ge", 0.625, 0.875, 0.218], ["Ge", 0.875, 0.625, 0.218], ["Ge", 0.0, 0.25, 0.1744], ["Ge", 0.25, 0.0, 0.1744], ["Ge", 0.0, 0.75, 0.1744], ["Ge", 0.25, 0.5, 0.1744], ["Ge", 0.5, 0.25, 0.1744], ["Ge", 0.75, 0.0, 0.1744], ["Ge", 0.5, 0.75, 0.1744], ["Ge", 0.75, 0.5, 0.1744], ["Ge", 0.125, 0.125, 0.1308], ["Ge", 0.375, 0.375, 0.1308], ["Ge", 0.125, 0.625, 0.1308], ["Ge", 0.375, 0.875, 0.1308], ["Ge", 0.625, 0.125, 0.1308], ["Ge", 0.875, 0.375, 0.1308], ["Ge", 0.625, 0.625, 0.1308], ["Ge", 0.875, 0.875, 0.1308], ["Ge", 0.0027, 0.9942, 0.0875], ["Ge", 0.2528, 0.252, 0.0863], ["Ge", 0.0046, 0.4968, 0.0877], ["Ge", 0.2554, 0.7485, 0.085], ["Ge", 0.4969, 0.9988, 0.0867], ["Ge", 0.7514, 0.251, 0.0877], ["Ge", 0.504, 0.4989, 0.083], ["Ge", 0.752, 0.743, 0.0845], ["Ge", 0.1175, 0.3647, 0.0428], ["Ge", 0.3849, 0.1342, 0.0416], ["Ge", 0.1272, 0.8754, 0.0416], ["Ge", 0.3825, 0.6296, 0.0382], ["Ge", 0.635, 0.3637, 0.0387], ["Ge", 0.8739, 0.1192, 0.0475], ["Ge", 0.6027, 0.8537, 0.0452], ["Ge", 0.883, 0.6101, 0.04], ["Ge", 0.979, 0.1842, 0.9861], ["Ge", 0.2242, 0.0384, 0.002], ["Ge", 0.0259, 0.7236, 0.997], ["Ge", 0.2319, 0.5061, 0.0002], ["Ge", 0.5334, 0.2266, 0.9866], ["Ge", 0.7322, 0.9944, 0.0124], ["Ge", 0.5043, 0.7529, 0.9791], ["Ge", 0.8107, 0.4349, 0.9951], ["Sn", 0.9625, 0.2319, 0.595], ["O", 0.6476, 0.1046, 0.9791], ["O", 0.4963, 0.7887, 0.7724], ["Mg", 0.4044, 0.1619, 0.5073], ["Sn", 0.1885, 0.7603, 0.5808], ["Sn", 0.1322, 0.1298, 0.6853], ["O", 0.5888, 0.0562, 0.799], ["Mg", 0.384, 0.3496, 0.7135], ["O", 0.2878, 0.2586, 0.5938], ["O", 0.9886, 0.2581, 0.5359], ["O", 0.7054, 0.2178, 0.4855], ["Sn", 0.1705, 0.7664, 0.8458], ["O", 0.22, 0.908, 0.8776], ["Mg", 0.3985, 0.8491, 0.6328], ["O", 0.5103, 0.0454, 0.4791], ["O", 0.3042, 0.2768, 0.7641], ["O", 0.0336, 0.4621, 0.8979], ["O", 0.0103, 0.0072, 0.6687], ["Mg", 0.9504, 0.9684, 0.6065], ["Sn", 0.5071, 0.7054, 0.832], ["O", 0.303, 0.896, 0.5828], ["O", 0.0278, 0.5013, 0.4901], ["O", 0.0443, 0.8125, 0.6151], ["Mg", 0.6066, 0.4297, 0.7803], ["Mg", 0.3359, 0.8455, 0.7528], ["O", 0.1275, 0.6113, 0.9768], ["O", 0.3503, 0.97, 0.7951], ["Mg", 0.3618, 0.5533, 0.9122], ["O", 0.3975, 0.7054, 0.943], ["O", 0.7707, 0.9053, 0.4784], ["Sn", 0.245, 0.111, 0.7819], ["Sn", 0.3992, 0.0887, 0.682], ["O", 0.9492, 0.2498, 0.877], ["Mg", 0.1481, 0.6152, 0.5067], ["O", 0.0079, 0.7061, 0.8572], ["O", 0.69, 0.2709, 0.769], ["O", 0.3319, 0.1701, 0.8343], ["O", 0.9016, 0.7067, 0.7737], ["Sn", 0.9197, 0.8362, 0.5138], ["O", 0.1288, 0.5019, 0.6482], ["O", 0.9681, 0.9556, 0.7538], ["O", 0.6294, 0.2769, 0.6222], ["Mg", 0.6667, 0.0451, 0.504], ["Mg", 0.1364, 0.8664, 0.6628], ["O", 0.0048, 0.9809, 0.4904], ["O", 0.8485, 0.8696, 0.5679], ["O", 0.9521, 0.299, 0.7901], ["O", 0.7927, 0.5397, 0.8635], ["Sn", 0.8661, 0.8799, 0.9256], ["Mg", 0.695, 0.6006, 0.5084], ["Mg", 0.7318, 0.4853, 0.5893], ["O", 0.1851, 0.6623, 0.4534], ["O", 0.8367, 0.6977, 0.4882], ["O", 0.6432, 0.9864, 0.5632], ["Sn", 0.448, 0.0452, 0.8382], ["Mg", 0.1026, 0.321, 0.8671], ["O", 0.2435, 0.4682, 0.7227], ["O", 0.8436, 0.1442, 0.7316], ["Sn", 0.8746, 0.3969, 0.8943], ["O", 0.137, 0.1732, 0.9946], ["O", 0.57, 0.8189, 0.6255], ["O", 0.1816, 0.1995, 0.9022], ["O", 0.2617, 0.734, 0.6397], ["O", 0.8367, 0.1122, 0.6038], ["O", 0.8936, 0.6006, 0.6754], ["Sn", 0.55, 0.353, 0.89], ["Sn", 0.9549, 0.1179, 0.7843], ["O", 0.4691, 0.9374, 0.8848], ["Mg", 0.6088, 0.3567, 0.5207], ["O", 0.7384, 0.9998, 0.9082], ["O", 0.8271, 0.8999, 0.9843], ["O", 0.5418, 0.3305, 0.8263], ["O", 0.5736, 0.3415, 0.9514], ["Sn", 0.1204, 0.0397, 0.904], ["O", 0.5193, 0.4949, 0.4912], ["O", 0.0566, 0.2657, 0.6485], ["Sn", 0.2666, 0.0762, 0.5882], ["O", 0.518, 0.2273, 0.5467], ["O", 0.7664, 0.6582, 0.5964], ["Sn", 0.5694, 0.0289, 0.9261], ["Mg", 0.9066, 0.394, 0.5142], ["O", 0.6879, 0.7508, 0.8179], ["Mg", 0.0754, 0.6199, 0.9121], ["O", 0.7875, 0.7519, 0.893], ["Sn", 0.8627, 0.9849, 0.7045], ["O", 0.9724, 0.9576, 0.8832], ["O", 0.7236, 0.3072, 0.8776], ["O", 0.5853, 0.7085, 0.5374], ["O", 0.4162, 0.3905, 0.6511], ["Mg", 0.095, 0.1239, 0.5194], ["O", 0.0939, 0.1888, 0.742], ["O", 0.0011, 0.4219, 0.7243], ["O", 0.8195, 0.0981, 0.8252], ["O", 0.2762, 0.6347, 0.5492], ["O", 0.5384, 0.4615, 0.5729], ["O", 0.1801, 0.3929, 0.819], ["O", 0.5626, 0.1503, 0.876], ["O", 0.4572, 0.9184, 0.689], ["Mg", 0.8663, 0.1056, 0.8853], ["Sn", 0.8402, 0.3542, 0.7465], ["O", 0.3755, 0.3797, 0.885], ["O", 0.5153, 0.201, 0.7076], ["O", 0.1009, 0.0898, 0.8172], ["O", 0.9099, 0.3237, 0.9713], ["Sn", 0.6767, 0.8028, 0.5766], ["O", 0.6803, 0.0407, 0.6667], ["O", 0.3542, 0.692, 0.7155], ["O", 0.7916, 0.3665, 0.6873], ["Mg", 0.6412, 0.8862, 0.7847], ["O", 0.3373, 0.2816, 0.471], ["Mg", 0.6533, 0.1225, 0.7346], ["O", 0.7906, 0.4894, 0.9426], ["Sn", 0.5049, 0.6286, 0.7367], ["O", 0.2627, 0.0926, 0.5285], ["Mg", 0.0401, 0.795, 0.7576], ["O", 0.278, 0.2284, 0.6812], ["O", 0.646, 0.7013, 0.7085], ["O", 0.8759, 0.3728, 0.4526], ["O", 0.6473, 0.6426, 0.4503], ["O", 0.0753, 0.0819, 0.5836], ["O", 0.7531, 0.452, 0.5306], ["O", 0.9907, 0.7587, 0.9448], ["O", 0.3626, 0.8636, 0.4527], ["O", 0.4896, 0.9062, 0.9635], ["O", 0.5012, 0.5617, 0.7942], ["O", 0.4556, 0.0941, 0.6211], ["Mg", 0.4531, 0.5906, 0.5431], ["Sn", 0.6343, 0.8647, 0.6814], ["Sn", 0.2113, 0.6168, 0.6879], ["Sn", 0.1373, 0.3669, 0.7611], ["O", 0.2273, 0.9773, 0.9515], ["Sn", 0.9555, 0.4424, 0.6634], ["O", 0.5496, 0.5351, 0.894], ["O", 0.4389, 0.156, 0.9478], ["O", 0.6432, 0.6921, 0.9655], ["Sn", 0.6511, 0.104, 0.61], ["Mg", 0.2353, 0.3572, 0.6413], ["O", 0.5306, 0.4539, 0.7231], ["Sn", 0.6933, 0.6154, 0.9137], ["Mg", 0.3094, 0.2787, 0.9298], ["Sn", 0.8473, 0.684, 0.8311], ["O", 0.8928, 0.3984, 0.6065], ["O", 0.7037, 0.9433, 0.7341], ["Sn", 0.675, 0.2006, 0.8262], ["O", 0.9689, 0.0894, 0.9434], ["O", 0.2941, 0.4402, 0.9568], ["O", 0.0704, 0.7555, 0.5317], ["Sn", 0.4631, 0.3151, 0.5978], ["O", 0.2394, 0.0173, 0.6482], ["O", 0.1084, 0.7497, 0.7053], ["O", 0.1248, 0.1427, 0.4552], ["O", 0.1905, 0.7832, 0.7871], ["Mg", 0.8928, 0.7194, 0.6329], ["Mg", 0.3517, 0.3396, 0.8242], ["O", 0.8181, 0.8517, 0.6658], ["Mg", 0.3438, 0.8637, 0.9219], ["O", 0.2593, 0.0276, 0.7247], ["Mg", 0.6083, 0.3476, 0.6795], ["Mg", 0.8077, 0.6308, 0.7281], ["O", 0.7609, 0.5015, 0.7651], ["O", 0.2321, 0.6502, 0.8849]]}, "structure_after_r2scan": {"lattice_angstrom": [[11.361, 0.0, 0.0], [0.0, 11.361, 0.0], [0.0, 0.0, 32.564]], "sites_fractional": [["Ge", 0.0239, 0.024, 0.4375], ["Ge", 0.236, 0.2374, 0.4343], ["Ge", 0.98, 0.4851, 0.4382], ["Ge", 0.2642, 0.7628, 0.4276], ["Ge", 0.46, 0.9731, 0.435], ["Ge", 0.7578, 0.2639, 0.4382], ["Ge", 0.5251, 0.5323, 0.4379], ["Ge", 0.7446, 0.7661, 0.4431], ["Ge", 0.1223, 0.3791, 0.3939], ["Ge", 0.3659, 0.1207, 0.3903], ["Ge", 0.125, 0.8825, 0.3908], ["Ge", 0.3832, 0.6267, 0.3901], ["Ge", 0.6237, 0.3799, 0.3947], ["Ge", 0.8718, 0.1246, 0.3955], ["Ge", 0.619, 0.8784, 0.394], ["Ge", 0.8743, 0.638, 0.3961], ["Ge", 0.9993, 0.25, 0.3504], ["Ge", 0.2479, 0.0006, 0.3463], ["Ge", 1.0, 0.7512, 0.3496], ["Ge", 0.251, 0.4996, 0.3498], ["Ge", 0.4994, 0.2503, 0.3506], ["Ge", 0.7481, 0.0, 0.3505], ["Ge", 0.5056, 0.7519, 0.348], ["Ge", 0.7525, 0.505, 0.3509], ["Ge", 0.125, 0.125, 0.3053], ["Ge", 0.375, 0.375, 0.3053], ["Ge", 0.125, 0.625, 0.3053], ["Ge", 0.375, 0.875, 0.3053], ["Ge", 0.625, 0.125, 0.3053], ["Ge", 0.875, 0.375, 0.3053], ["Ge", 0.625, 0.625, 0.3053], ["Ge", 0.875, 0.875, 0.3053], ["Ge", 0.0, 0.0, 0.2617], ["Ge", 0.25, 0.25, 0.2617], ["Ge", 0.0, 0.5, 0.2617], ["Ge", 0.25, 0.75, 0.2617], ["Ge", 0.5, 0.0, 0.2617], ["Ge", 0.75, 0.25, 0.2617], ["Ge", 0.5, 0.5, 0.2617], ["Ge", 0.75, 0.75, 0.2617], ["Ge", 0.125, 0.375, 0.218], ["Ge", 0.375, 0.125, 0.218], ["Ge", 0.125, 0.875, 0.218], ["Ge", 0.375, 0.625, 0.218], ["Ge", 0.625, 0.375, 0.218], ["Ge", 0.875, 0.125, 0.218], ["Ge", 0.625, 0.875, 0.218], ["Ge", 0.875, 0.625, 0.218], ["Ge", 0.0, 0.25, 0.1744], ["Ge", 0.25, 0.0, 0.1744], ["Ge", 0.0, 0.75, 0.1744], ["Ge", 0.25, 0.5, 0.1744], ["Ge", 0.5, 0.25, 0.1744], ["Ge", 0.75, 0.0, 0.1744], ["Ge", 0.5, 0.75, 0.1744], ["Ge", 0.75, 0.5, 0.1744], ["Ge", 0.125, 0.125, 0.1308], ["Ge", 0.375, 0.375, 0.1308], ["Ge", 0.125, 0.625, 0.1308], ["Ge", 0.375, 0.875, 0.1308], ["Ge", 0.625, 0.125, 0.1308], ["Ge", 0.875, 0.375, 0.1308], ["Ge", 0.625, 0.625, 0.1308], ["Ge", 0.875, 0.875, 0.1308], ["Ge", 0.001, 0.9941, 0.0883], ["Ge", 0.2536, 0.2508, 0.0871], ["Ge", 0.9996, 0.5006, 0.0879], ["Ge", 0.2542, 0.7487, 0.0855], ["Ge", 0.4956, 0.9994, 0.0874], ["Ge", 0.7485, 0.2532, 0.0881], ["Ge", 0.5024, 0.4998, 0.0835], ["Ge", 0.7489, 0.7451, 0.085], ["Ge", 0.1214, 0.3716, 0.0462], ["Ge", 0.383, 0.1333, 0.0416], ["Ge", 0.1244, 0.8752, 0.0423], ["Ge", 0.3779, 0.6281, 0.0383], ["Ge", 0.6303, 0.3645, 0.0383], ["Ge", 0.8691, 0.1183, 0.049], ["Ge", 0.5995, 0.8554, 0.0451], ["Ge", 0.8769, 0.6143, 0.0397], ["Ge", 0.9724, 0.1874, 0.9891], ["Ge", 0.2188, 0.0393, 0.0044], ["Ge", 0.0214, 0.7253, 0.9987], ["Ge", 0.2257, 0.5079, 0.0014], ["Ge", 0.5271, 0.2287, 0.9875], ["Ge", 0.7267, 0.9972, 0.0133], ["Ge", 0.4927, 0.7505, 0.9823], ["Ge", 0.8037, 0.4397, 0.9968], ["Sn", 0.9458, 0.2277, 0.595], ["O", 0.64, 0.1051, 0.9797], ["O", 0.4795, 0.7813, 0.7728], ["Mg", 0.3945, 0.1574, 0.508], ["Sn", 0.1718, 0.7563, 0.5816], ["Sn", 0.114, 0.1259, 0.6857], ["O", 0.5713, 0.0501, 0.7999], ["Mg", 0.3657, 0.3434, 0.7134], ["O", 0.2753, 0.2552, 0.594], ["O", 0.976, 0.2566, 0.5366], ["O", 0.6993, 0.2173, 0.4859], ["Sn", 0.1563, 0.771, 0.8477], ["O", 0.2081, 0.9119, 0.8792], ["Mg", 0.3842, 0.8408, 0.6329], ["O", 0.504, 0.0458, 0.4797], ["O", 0.287, 0.2697, 0.7646], ["O", 0.0178, 0.4649, 0.897], ["O", 0.9927, 0.0015, 0.6703], ["Mg", 0.9362, 0.9655, 0.6065], ["Sn", 0.4912, 0.6993, 0.8323], ["O", 0.2858, 0.8907, 0.5842], ["O", 0.0188, 0.4995, 0.4905], ["O", 0.0277, 0.8084, 0.6164], ["Mg", 0.5885, 0.4219, 0.7803], ["Mg", 0.3192, 0.8388, 0.7535], ["O", 0.1203, 0.6116, 0.9782], ["O", 0.3351, 0.9641, 0.7961], ["Mg", 0.3497, 0.555, 0.9135], ["O", 0.3877, 0.705, 0.9444], ["O", 0.7629, 0.9047, 0.4776], ["Sn", 0.2295, 0.1043, 0.7829], ["Sn", 0.3805, 0.0811, 0.6822], ["O", 0.9349, 0.2495, 0.8785], ["Mg", 0.1367, 0.6147, 0.5074], ["O", 0.9932, 0.7107, 0.8581], ["O", 0.6722, 0.2637, 0.7692], ["O", 0.3155, 0.164, 0.8352], ["O", 0.8842, 0.7002, 0.7753], ["Sn", 0.9077, 0.8365, 0.513], ["O", 0.1108, 0.496, 0.6492], ["O", 0.9502, 0.9473, 0.7556], ["O", 0.6063, 0.2691, 0.624], ["Mg", 0.6606, 0.0432, 0.5035], ["Mg", 0.1199, 0.861, 0.6641], ["O", 0.9977, 0.9787, 0.4905], ["O", 0.835, 0.8705, 0.5671], ["O", 0.9306, 0.2921, 0.7913], ["O", 0.7781, 0.5393, 0.8637], ["Sn", 0.8548, 0.877, 0.9269], ["Mg", 0.6829, 0.5992, 0.507], ["Mg", 0.7186, 0.489, 0.5883], ["O", 0.1839, 0.6647, 0.4558], ["O", 0.826, 0.696, 0.4886], ["O", 0.6276, 0.9833, 0.5632], ["Sn", 0.4314, 0.0393, 0.8399], ["Mg", 0.0889, 0.3213, 0.8688], ["O", 0.2261, 0.4631, 0.7235], ["O", 0.8255, 0.1352, 0.7325], ["Sn", 0.8595, 0.3975, 0.8938], ["O", 0.1309, 0.1736, 0.9966], ["O", 0.5563, 0.8132, 0.6254], ["O", 0.1708, 0.2007, 0.9032], ["O", 0.2448, 0.7277, 0.6405], ["O", 0.8188, 0.1099, 0.6044], ["O", 0.877, 0.5927, 0.6764], ["Sn", 0.5356, 0.3515, 0.8897], ["Sn", 0.9373, 0.1123, 0.7851], ["O", 0.4572, 0.9334, 0.8864], ["Mg", 0.5984, 0.3546, 0.5196], ["O", 0.726, 0.9969, 0.9098], ["O", 0.8191, 0.9001, 0.9851], ["O", 0.5234, 0.3245, 0.8262], ["O", 0.5658, 0.3405, 0.9503], ["Sn", 0.1083, 0.0417, 0.9076], ["O", 0.5115, 0.4954, 0.4908], ["O", 0.0366, 0.2614, 0.6493], ["Sn", 0.2551, 0.0718, 0.5892], ["O", 0.5069, 0.2273, 0.5476], ["O", 0.7534, 0.6588, 0.5976], ["Sn", 0.5572, 0.0279, 0.9279], ["Mg", 0.8956, 0.3927, 0.5139], ["O", 0.6709, 0.7493, 0.8198], ["Mg", 0.0624, 0.6206, 0.9138], ["O", 0.7743, 0.7493, 0.8949], ["Sn", 0.8466, 0.9763, 0.7063], ["O", 0.9612, 0.9589, 0.8859], ["O", 0.7089, 0.3078, 0.8758], ["O", 0.5746, 0.7066, 0.5372], ["O", 0.3961, 0.3903, 0.6509], ["Mg", 0.0855, 0.1233, 0.5196], ["O", 0.0749, 0.1841, 0.7423], ["O", 0.9836, 0.415, 0.7254], ["O", 0.8037, 0.093, 0.8267], ["O", 0.2625, 0.6315, 0.551], ["O", 0.5266, 0.4625, 0.5735], ["O", 0.1624, 0.3876, 0.8189], ["O", 0.5482, 0.1465, 0.8767], ["O", 0.4396, 0.9107, 0.6896], ["Mg", 0.8528, 0.1041, 0.8869], ["Sn", 0.8225, 0.348, 0.7472], ["O", 0.3608, 0.3785, 0.8854], ["O", 0.496, 0.1939, 0.708], ["O", 0.0843, 0.0838, 0.8171], ["O", 0.9066, 0.3297, 0.9761], ["Sn", 0.6648, 0.8014, 0.5763], ["O", 0.6598, 0.033, 0.666], ["O", 0.3383, 0.6843, 0.7157], ["O", 0.7753, 0.3571, 0.6879], ["Mg", 0.6222, 0.8812, 0.7853], ["O", 0.3252, 0.2805, 0.4738], ["Mg", 0.6351, 0.1158, 0.735], ["O", 0.7803, 0.4876, 0.9432], ["Sn", 0.4887, 0.6217, 0.737], ["O", 0.2526, 0.0883, 0.5299], ["Mg", 0.0246, 0.7872, 0.7595], ["O", 0.2606, 0.2233, 0.6814], ["O", 0.6286, 0.6951, 0.7088], ["O", 0.8689, 0.3718, 0.4527], ["O", 0.6393, 0.641, 0.4491], ["O", 0.061, 0.0803, 0.5845], ["O", 0.7417, 0.4516, 0.5304], ["O", 0.9812, 0.7581, 0.9464], ["O", 0.3616, 0.8626, 0.4538], ["O", 0.4799, 0.905, 0.965], ["O", 0.4862, 0.5559, 0.7946], ["O", 0.435, 0.0815, 0.6213], ["Mg", 0.4406, 0.5895, 0.5422], ["Sn", 0.6173, 0.8585, 0.6816], ["Sn", 0.1948, 0.6109, 0.6882], ["Sn", 0.1213, 0.3603, 0.7611], ["O", 0.2176, 0.9785, 0.9534], ["Sn", 0.9385, 0.4341, 0.6643], ["O", 0.5369, 0.5347, 0.8935], ["O", 0.4307, 0.1563, 0.9487], ["O", 0.6309, 0.6862, 0.9673], ["Sn", 0.6318, 0.0992, 0.6099], ["Mg", 0.2185, 0.3523, 0.6411], ["O", 0.5124, 0.4467, 0.7233], ["Sn", 0.6794, 0.6125, 0.9154], ["Mg", 0.2985, 0.2784, 0.9316], ["Sn", 0.8319, 0.6855, 0.8332], ["O", 0.8762, 0.3942, 0.6071], ["O", 0.6849, 0.9371, 0.7344], ["Sn", 0.6582, 0.1945, 0.8269], ["O", 0.9607, 0.0948, 0.9457], ["O", 0.285, 0.4408, 0.9576], ["O", 0.0554, 0.7532, 0.5328], ["Sn", 0.4476, 0.3183, 0.5975], ["O", 0.2199, 0.0136, 0.6489], ["O", 0.0935, 0.7437, 0.7069], ["O", 0.1166, 0.143, 0.4559], ["O", 0.1754, 0.7789, 0.7888], ["Mg", 0.8791, 0.7141, 0.6348], ["Mg", 0.335, 0.3336, 0.8251], ["O", 0.8018, 0.8434, 0.6681], ["Mg", 0.3322, 0.8624, 0.9241], ["O", 0.2426, 0.0223, 0.7256], ["Mg", 0.5918, 0.3407, 0.6804], ["Mg", 0.7911, 0.6259, 0.7289], ["O", 0.7423, 0.4948, 0.7648], ["O", 0.2183, 0.6545, 0.8866]]}, "definitions": "The barrier for holes is the channel's valence edge less the insulator's, and that for electrons is the insulator's conduction edge less the channel's. By our own rule, the glass's valence edge passes over one filled level for every 20 anions, which in oxides usually puts it 0.2 to 0.7 eV under the highest, and with nitrogen can put it further. Its conduction edge passes over up to as many empty levels that are spread over fewer than ten atoms.", "notes_on_the_results": {"why_null": "Most of this design's stacks have no gap, so charge can cross their interfaces and pin the line-up. The mean barriers are left null, as are those of each stack with no gap."}, "run_times": ["r²SCAN and HSE06 on the channel's crystal in our DFT code (8 atoms): 44 s on 16 vCPUs (Intel Xeon).", "melt, quench and vibrations of the glass with PET-MAD, 6 runs (120 atoms): 2,056 to 3,907 s each on 4 vCPUs (AMD EPYC).", "r²SCAN relaxation of the glass in our DFT code, 6 runs (120 atoms): 142 to 683 s each on 16 vCPUs (AMD EPYC, Intel Xeon).", "levels of the glass in our DFT code, once with HSE06 and twice with dielectric-dependent PBE0, 6 runs (120 atoms): 348 to 706 s each on 16 vCPUs (AMD EPYC, Intel Xeon).", "melt and quench of the insulator on the channel with PET-MAD, 10 runs (249 atoms): 599 to 1,864 s each on 16 vCPUs (AMD EPYC, Intel Xeon).", "r²SCAN relaxation of the stack in our DFT code, 10 runs (249 atoms): 312 to 778 s each on 16 vCPUs (AMD EPYC, Intel Xeon)."]}